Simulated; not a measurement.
{"title": "an adsorbed CuCl taking Cl from the terrace, and leaving as CuCl₂, on Cu(100) with 4 Cl on the cell's terrace", "sort": "a metal adatom's uptake of a ligand, and its desorption", "process": "chemical etching, by neutral molecules or atoms in a vacuum, with no ions, light or solvent", "equation": "*CuCl + *Cl → CuCl₂(g)", "notation": "A star marks an atom or group that is bound to the metal, and (g) one molecule in the gas. The adatom is written with every ligand that touches it, whether or not that also touches the terrace.", "surface": "Cu(100), with one Cu adatom as *CuCl, and 4 further Cl on the terrace in each cell (3.9 per nm²). A learned potential relaxed 240 arrangements, and DFT 3 of the lowest that have just those ligands on the adatom, a further Cl near it and a whole terrace. The lowest that kept those ligands and the terrace in DFT began the search for paths. But the energies count from a form that r²SCAN+rVV10 puts about 0.10 eV lower. It came from a later check, which compared the minima that DFT had already met with any new ones that a learned potential proposed and DFT relaxed, with the further Cl at any distance. Another may be lower still.", "series": [{"series": "A metal's adatom takes a ligand from the terrace and desorbs (the element that it takes: Cl; the atoms of that element that it already has: 1; its other ligands, which are O atoms: 0; the atoms of that element on the cell's terrace: 4)", "what_changes": "the metal and its face", "here": "Cu on Cu(100)"}, {"series": "A metal's adatom takes a ligand from the terrace and desorbs (the metal and its face: Cu on Cu(100); the atoms of that element that it already has: 1; its other ligands, which are O atoms: 0; the atoms of that element on the cell's terrace: 4)", "what_changes": "the element that it takes", "here": "Cl"}, {"series": "A metal's adatom takes a ligand from the terrace and desorbs (the metal and its face: Cu on Cu(100); the element that it takes: Cl; the atoms of that element that it already has: 1; its other ligands, which are O atoms: 0)", "what_changes": "the atoms of that element on the cell's terrace", "here": 4}], "method": {"slab": "The slab was cut from the bulk crystal, with 4 atomic layers. The lowest 2 are held at the bulk's places. For this record DFT relaxed all but the 32 held atoms of the slab's 70 (Cu₆₅Cl₅), in a periodic cell of 10.07 by 10.07 Å at 90° (1.01 nm²) that is 20 Å high.", "dft": "Plane-wave PAW DFT, with a cutoff of 510 eV (around which the plane waves fade out), a 4×4 mesh of k-points shifted from Γ by 0.5 and 0.5 of a step, Gaussian smearing of 0.2 eV and a dipole correction. Each gas is one molecule in a box, at the same cutoff. Structures were converged on r²SCAN+rVV10's own forces, to 0.03 eV/Å unless a doubt says otherwise, by our optimiser, in which a learned potential only chooses the next point. Each energy is then a single point with a search for lower electronic states, magnetic ones included. The values in rev-vdW-DF2 and RPBE are such single points on r²SCAN+rVV10's structures, and not those methods' own minima or saddles. RPBE has no dispersion term, so can put a state that dispersion binds, as it does a large adsorbed molecule, far too high.", "search": "Paths were searched with the potential PET-MAD (PET-MAD-S 1.6, learned from r²SCAN without spin), with D3(BJ) added. From 2 choices of reacting atoms it relaxed 429 poses with the bonds half made, tried to climb from 16 of them to saddles, and drove the bonds from 40 other starts, and found 41 paths, repeats included. The choices were of these sorts: with Cl pulled along the terrace; with Cl pulled off the terrace. 4 of the lowest paths were then tried in DFT. Each saddle has a negative curvature in DFT, and was followed down on both sides. A lower path, or another reaction altogether, may exist. Beside those counts, a second search from 50 new starts, with another learned potential, offered DFT one further path. The path from those searches leaves out a move of over 1 Å on the terrace. So a learned potential tried 267 hops, turns and uptakes, in search of a whole route, with any minima that the terrace's symmetry or an exchange of like atoms relates taken as one. DFT sized 3 routes, by a few steps of relaxation at new minima, and across the proposed modes of new saddles. The record gives the best that DFT then followed, with each saddle converged and followed down on both sides. Not every saddle's vibrations were calculated, and at those without, only a few directions were tested for a second negative curvature.", "zero_point_terms": "They are harmonic, from the vibrations of 20 atoms at and around the reacting bonds, with all the others held.", "warnings": "The optimiser's points go through the program's interface for dynamics, which can warn of a trajectory's energy whenever the search jumps to an unrelated structure. A real change of electronic state at a given structure shows against its single point, and is then listed as a doubt."}, "known_errors": ["This sort of step hasn't been checked against measurements. In a related check of 14 measured bonds of H, O, Cl and I atoms to metals, r²SCAN+rVV10 overbound by a mean 12% (28% in the four with a halogen), where RPBE erred by 5%.", "In 25 such steps whose site and path were searched again, from other seeds and harder, the barrier moved by a mean 0.09 eV (16%). It fell by 0.1 to 0.2 eV in four, and rose by 0.1 to 0.5 eV in six. ", "Energies are electronic ones, extrapolated to no smearing, with no zero-point, thermal or entropy terms and no spin–orbit coupling. They hold for this slab and coverage, and the slab's size wasn't varied for this case.", "The adatom stands for one that a step edge, an ion or earlier etching has supplied, and the cost of making it isn't included. Real metals often etch through a thicker reacted layer, or as dimers and trimers, which weren't calculated."], "doubts": ["The leaving molecule has an open shell, for which semilocal DFT without spin–orbit coupling is less sure. That bears only on the energies to the gas."], "reacting_bonds": {"mechanism_searched": "The adatom binds one more Cl, which may also stay bound to the terrace. The path ends at the adsorbed CuCl₂, if that has a minimum, and the desorption is then given only as an energy.", "bonds_to_form": ["Cu65–Cl67"], "bonds_free_to_break_or_stay": ["Cu57–Cl67", "Cu61–Cl67"]}, "outcome": "Two saddles were found on the path. The step's largest rise is from the surface before the step to the products apart. The barrier's saddle is that of the approach across the terrace, with the new bond's atoms still 4.2 Å apart. The new bond forms over another saddle than the barrier's, which r²SCAN+rVV10 puts at +0.19 eV from the surface before the step. At the path's end the new ligand is on 1 terrace atom.", "values": [{"quantity": "barrier", "definition": "The energy of saddle 1 less that of the surface before the step. It's the path's largest rise from a minimum to a later saddle.", "eV": {"r²SCAN+rVV10": 0.36, "rev-vdW-DF2": 0.31, "RPBE": 0.29}, "agreement": "The slab's 2 methods with dispersion span 0.05 eV, or 14% of r²SCAN+rVV10's value.", "zero_point_term_to_add_eV": {"r²SCAN+rVV10": -0.01}}, {"quantity": "reverse barrier", "definition": "The energy of saddle 1 less that of the path's end. It's the largest such rise on the way back from the path's end, from a minimum that has the new bond, and before any clearly lower one that lacks it.", "eV": {"r²SCAN+rVV10": 0.35, "rev-vdW-DF2": 0.35, "RPBE": 0.43}, "agreement": "The slab's 2 methods with dispersion span 0.00 eV, or 0% of r²SCAN+rVV10's value.", "zero_point_term_to_add_eV": {"r²SCAN+rVV10": -0.02}}, {"quantity": "largest rise", "definition": "Each method's own largest rise from one state to a later one, between the reactants and the products, among the states that it calculated. In r²SCAN+rVV10 it's from the surface before the step to the products apart.", "eV": {"r²SCAN+rVV10": 3.82, "rev-vdW-DF2": 3.3, "RPBE": 2.1}, "agreement": "The slab's 2 methods with dispersion span 0.52 eV, or 14% of r²SCAN+rVV10's value.", "zero_point_term_to_add_eV": {"r²SCAN+rVV10": -0.02}}, {"quantity": "reaction energy", "definition": "The energy of the products apart less that of the surface before the step. It's negative where the step releases energy. The surface after is the lowest of 3 relaxed forms.", "eV": {"r²SCAN+rVV10": 3.82, "rev-vdW-DF2": 3.25, "RPBE": 1.96}, "agreement": "The slab's 2 methods with dispersion agree on the sign, and span 0.57 eV, or 15% of r²SCAN+rVV10's value. RPBE, without dispersion, has the same sign as r²SCAN+rVV10.", "zero_point_term_to_add_eV": {"r²SCAN+rVV10": -0.02}}, {"quantity": "reaction energy before anything leaves", "definition": "The energy of the path's end less that of the surface before the step. The path's end may not be the adsorbed product's lowest form.", "eV": {"r²SCAN+rVV10": 0.01, "rev-vdW-DF2": -0.05, "RPBE": -0.14}, "agreement": "The slab's 2 methods with dispersion lie on both sides of zero, and span 0.06 eV.", "zero_point_term_to_add_eV": {"r²SCAN+rVV10": 0.01}}, {"quantity": "desorption energy of what leaves", "definition": "The energy of the products apart less that of the path's end. It includes the surface's relaxation afterwards, and no barrier to it was searched for. The path's end may not be the adsorbed product's lowest form.", "eV": {"r²SCAN+rVV10": 3.81, "rev-vdW-DF2": 3.3, "RPBE": 2.1}, "agreement": "The slab's 2 methods with dispersion agree on the sign, and span 0.51 eV, or 13% of r²SCAN+rVV10's value. RPBE, without dispersion, has the same sign as r²SCAN+rVV10.", "zero_point_term_to_add_eV": {"r²SCAN+rVV10": -0.02}}], "rate_constants": {"about": "log₁₀ of rates in s⁻¹ over one saddle at one site, by harmonic transition-state theory. Each takes its method's energies, and r²SCAN+rVV10's quantum vibrations of the atoms that the zero-point terms cover, with those under 50 cm⁻¹ raised to that. The spread is that of the methods with dispersion. It isn't the whole error, since tunnelling, other paths, anharmonic motion and the other atoms' entropy are left out. None is given where a barrier is too low for the theory, or from a molecule that the method binds by under 3kT. They haven't been checked against measurements, and aren't rates of growth or etching.", "tables": [{"of": "From the surface before the step over saddle 1. The products lie above this saddle, so the whole step can be far slower.", "rates": [{"celsius": 25, "log10_per_second": {"r²SCAN+rVV10": 6.7, "rev-vdW-DF2": 7.7, "RPBE": 8.0}, "spread_in_decades": 1.0}, {"celsius": 250, "log10_per_second": {"r²SCAN+rVV10": 9.3, "rev-vdW-DF2": 9.9, "RPBE": 10.1}, "spread_in_decades": 0.6}, {"celsius": 600, "log10_per_second": {"r²SCAN+rVV10": 10.7, "rev-vdW-DF2": 11.1, "RPBE": 11.2}, "spread_in_decades": 0.4}]}, {"of": "Backwards from the path's end over saddle 1.", "rates": [{"celsius": 25, "log10_per_second": {"r²SCAN+rVV10": 7.0, "rev-vdW-DF2": 7.0, "RPBE": 5.6}, "spread_in_decades": 0.0}, {"celsius": 250, "log10_per_second": {"r²SCAN+rVV10": 9.5, "rev-vdW-DF2": 9.5, "RPBE": 8.8}, "spread_in_decades": 0.0}, {"celsius": 600, "log10_per_second": {"r²SCAN+rVV10": 10.9, "rev-vdW-DF2": 10.9, "RPBE": 10.4}, "spread_in_decades": 0.0}]}]}, "notes": ["In the surface after the step the other adsorbed Cl atoms are in the lowest arrangement that was relaxed for this record, so the energies to the gas include their rearranging.", "A separate search found no form of the adsorbed product that lies more than 0.05 eV below the path's end in r²SCAN+rVV10.", "rev-vdW-DF2's values are less sure, since the program warned of the leaving gas (fractionally occupied shell)."], "states": {"about": "All of these are r²SCAN+rVV10's, unless a key names another method. An atom's number is its place in the cell, and a bonded neighbour is any atom within about 1.3 times the sum of the covalent radii, which at a saddle can be a mere contact. Energies count from the surface before the step, with any arriving gas far away. An imaginary wavenumber is from DFT's curvature along a direction that the optimiser's model gave, so its size is a lower limit. Atoms' moments are Hirshfeld's. Where a molecule has no bound empty level, its LUMO is a state of its box. A d band's centre is taken from 10 eV below the Fermi level to 5 eV above. The dipole is the whole cell's, and is positive where its positive end is on top.", "in_order": [{"state": "the surface before the step", "is": "a minimum", "energy_eV": 0.0, "lengths_Å": {"Cu65–Cl67": 5.52, "Cu57–Cl67": 4.27, "Cu61–Cl67": 2.39}, "bonded_neighbours_Å": {"Cu57": "9 Cu at 2.41 to 2.58", "Cu61": "Cl67 2.39, 8 Cu at 2.46 to 2.56", "Cu65": "Cl66 2.19, Cu60 2.36, Cu56 2.41, Cu57 2.41, Cu53 2.43", "Cl67": "Cu49 2.38, Cu61 2.39, Cu62 2.49, Cu50 2.51"}, "bader_charges_e": {"Cu57": 0.0, "Cu61": 0.15, "Cu65": 0.25, "Cl67": -0.54}, "work_function_eV": 5.14, "d_band_centres_from_the_fermi_level_eV": {"Cu57": -2.64, "Cu61": -2.67, "Cu65": -2.38}, "dipole_e_Å": -0.3}, {"state": "the path's start", "is": "a minimum", "energy_eV": 0.0, "lengths_Å": {"Cu65–Cl67": 5.52, "Cu57–Cl67": 4.27, "Cu61–Cl67": 2.39}}, {"state": "saddle 1", "is": "a saddle", "energy_eV": 0.36, "lengths_Å": {"Cu65–Cl67": 4.19, "Cu57–Cl67": 2.93, "Cu61–Cl67": 2.22}, "angles_deg": {"Cu57–Cl67–Cu65": 36, "Cu61–Cl67–Cu65": 82}, "imaginary_wavenumber_per_cm": 58, "bonded_neighbours_Å": {"Cu57": "9 Cu at 2.47 to 2.56", "Cu61": "Cl67 2.22, 8 Cu at 2.42 to 2.59", "Cu65": "Cl66 2.35, Cu53 2.36, Cu56 2.37, Cu60 2.41, Cu57 2.48", "Cl67": "Cu61 2.22, Cu62 2.37"}, "bader_charges_e": {"Cu57": 0.09, "Cu61": 0.18, "Cu65": 0.21, "Cl67": -0.56}, "work_function_eV": 5.11, "dipole_e_Å": -0.28, "other_bonds_since_the_reactants": "Cu49–Cl66 formed, and Cu49–Cl67 and Cu50–Cl67 parted"}, {"state": "intermediate 1", "is": "a minimum", "energy_eV": 0.17, "lengths_Å": {"Cu65–Cl67": 2.54, "Cu57–Cl67": 2.37, "Cu61–Cl67": 2.38}, "other_bonds_since_the_reactants": "Cu49–Cl67, Cu50–Cl67 and Cu62–Cl67 parted"}, {"state": "saddle 2", "is": "a saddle", "energy_eV": 0.19, "lengths_Å": {"Cu65–Cl67": 2.25, "Cu57–Cl67": 2.48, "Cu61–Cl67": 2.77}, "angles_deg": {"Cu57–Cl67–Cu65": 62, "Cu61–Cl67–Cu65": 118}, "imaginary_wavenumber_per_cm": 39, "bonded_neighbours_Å": {"Cu57": "9 Cu at 2.46 to 2.59, Cl67 2.48", "Cu61": "8 Cu at 2.47 to 2.51", "Cu65": "Cl66 2.21, Cl67 2.25, Cu57 2.46, Cu60 2.47, Cu53 2.47, Cu56 2.50", "Cl67": "Cu65 2.25, Cu57 2.48"}, "bader_charges_e": {"Cu57": 0.12, "Cu61": 0.08, "Cu65": 0.44, "Cl67": -0.56}, "work_function_eV": 5.15, "dipole_e_Å": -0.3, "other_bonds_since_the_reactants": "Cu49–Cl67, Cu50–Cl67 and Cu62–Cl67 parted"}, {"state": "the path's end", "is": "a minimum", "energy_eV": 0.01, "lengths_Å": {"Cu65–Cl67": 2.17, "Cu57–Cl67": 3.63, "Cu61–Cl67": 4.34}, "bonded_neighbours_Å": {"Cu57": "9 Cu at 2.47 to 2.57", "Cu61": "8 Cu at 2.47 to 2.50", "Cu65": "Cl67 2.17, Cl66 2.17, Cu53 2.50, Cu60 2.50, Cu56 2.54, Cu57 2.57", "Cl67": "Cu65 2.17, Cu60 2.31"}, "bader_charges_e": {"Cu57": 0.0, "Cu61": -0.02, "Cu65": 0.48, "Cl67": -0.54}, "work_function_eV": 5.19, "dipole_e_Å": -0.34, "other_bonds_since_the_reactants": "Cu60–Cl67 formed, and Cu49–Cl67, Cu50–Cl67 and Cu62–Cl67 parted"}, {"state": "the surface after the step", "is": "a minimum", "bonded_neighbours_Å": {"Cu57": "Cl69 2.44, 8 Cu at 2.46 to 2.59", "Cu61": "8 Cu at 2.48 to 2.50"}, "bader_charges_e": {"Cu57": 0.13, "Cu61": -0.02}, "work_function_eV": 4.82, "dipole_e_Å": -0.11}, {"state": "the leaving gas", "is": "a molecule of CuCl₂", "lengths_Å": {"Cu65–Cl67": 2.03}, "bonded_neighbours_Å": {"Cu65": "Cl67 2.03, Cl66 2.03", "Cl67": "Cu65 2.03"}, "bader_charges_e": {"Cu65": 0.87, "Cl67": -0.43}, "moments_muB": {"molecule": -1.0, "Cu65": -0.49, "Cl66": -0.26, "Cl67": -0.26}, "homo_lumo_gap_eV": {"r²SCAN+rVV10": 0.42}}]}, "structures": {"about": "Positions in Å of the reacting groups and the atoms that hold them, with the vacuum along +z. The minima and saddles are r²SCAN+rVV10's. The slab is periodic in its plane, so two bonded atoms may be printed a cell apart.", "the path's start": "Cu49 5.03 5.02 11.35; Cu50 5.03 7.55 11.38; Cu53 7.52 5.07 11.41; Cu56 7.58 2.50 11.28; Cu57 10.09 5.01 11.28; Cu60 10.08 2.51 11.30; Cu61 12.55 5.02 11.34; Cu62 12.58 7.55 11.38; Cu65 8.87 3.72 12.91; Cl66 7.44 5.14 13.78; Cl67 13.82 6.15 13.02", "saddle 1": "Cu49 5.10 5.02 11.39; Cu50 5.05 7.54 11.33; Cu53 7.58 5.10 11.28; Cu56 7.56 2.48 11.24; Cu57 10.10 5.06 11.38; Cu60 10.04 2.59 11.34; Cu61 12.66 4.93 11.34; Cu62 12.64 7.48 11.42; Cu65 8.64 3.76 12.91; Cl66 6.57 4.73 13.44; Cl67 12.16 6.02 13.22", "saddle 2": "Cu49 5.01 5.05 11.31; Cu50 5.02 7.53 11.35; Cu53 7.51 5.04 11.37; Cu56 7.57 2.49 11.29; Cu57 10.09 5.05 11.32; Cu60 10.06 2.48 11.30; Cu61 12.60 5.05 11.33; Cu62 12.60 7.53 11.34; Cu65 8.85 3.78 13.02; Cl66 6.92 4.66 13.63; Cl67 11.03 4.12 13.42", "the path's end": "Cu49 4.99 5.06 11.29; Cu50 5.02 7.54 11.34; Cu53 7.52 5.03 11.39; Cu56 7.56 2.51 11.28; Cu57 10.08 5.01 11.29; Cu60 10.07 2.49 11.38; Cu61 12.58 5.05 11.27; Cu62 12.60 7.52 11.34; Cu65 8.78 3.75 13.12; Cl66 7.25 5.18 13.68; Cl67 10.27 2.28 13.68"}, "run_times": ["search for an adatom's site with the learned potential PET-MAD and D3(BJ), 2 runs (70 atoms): 308 to 310 s each on 16 vCPUs (Intel Xeon).", "r²SCAN+rVV10 relaxation, with the learned potential PET-MAD choosing the steps, 14 runs (67 to 70 atoms): 103 to 569 s each on 16 vCPUs (AMD EPYC, AMD EPYC 9755, Intel Xeon, Intel Xeon 6975P-C).", "r²SCAN+rVV10 single point, with a search for lower electronic states, 18 runs (67 to 70 atoms): 381 to 1,473 s each on 16 vCPUs (AMD EPYC, AMD EPYC 9755, Intel Xeon).", "r²SCAN+rVV10 relaxations of a molecule in the DFT code, from several shapes and spins (3 atoms): 491 s on 8 vCPUs (AMD EPYC).", "starts for a second search with the learned potential PET-MAD and D3(BJ), 2 runs (70 atoms): 195 to 335 s each on 8 vCPUs (AMD EPYC).", "searches for saddles and their ends with a learned potential, and not DFT, 7 runs (70 atoms): 5 to 69 s each on one shared H100.", "single points on a second search's paths with the learned potential PET-MAD and D3(BJ), 2 runs (70 atoms): 30 to 31 s each on 4 vCPUs (AMD EPYC, Intel Xeon).", "search for the step's paths with the learned potential PET-MAD and D3(BJ), 2 runs (70 atoms): 371 to 1,324 s each on 16 vCPUs (AMD EPYC, Intel Xeon).", "r²SCAN+rVV10 search for saddles and their ends in the DFT code, with the learned potential PET-MAD choosing the steps, 2 runs (70 atoms): 2,021 to 4,213 s each on 16 vCPUs (AMD EPYC 9755, Intel Xeon).", "relaxations with the learned potential PET-MAD and D3(BJ) (67 atoms): 542 s on 8 vCPUs (AMD EPYC).", "r²SCAN+rVV10 relaxation of a molecule in the DFT code, with the learned potential PET-MAD choosing the steps, 3 runs (3 atoms): 237 to 428 s each on 8 vCPUs (AMD EPYC).", "r²SCAN+rVV10 single point of a molecule in the DFT code, with a search for lower electronic states, 2 runs (3 atoms): 117 to 193 s each on 8 vCPUs (AMD EPYC).", "rev-vdW-DF2 single point of a molecule in the DFT code, with a search for lower electronic states (3 atoms): 57 s on 8 vCPUs (AMD EPYC).", "RPBE single point of a molecule in the DFT code, with a search for lower electronic states (3 atoms): 32 s on 8 vCPUs (Intel Xeon).", "rev-vdW-DF2 single point, with a search for lower electronic states, 2 runs (70 atoms): 355 to 559 s each on 16 vCPUs (AMD EPYC, AMD EPYC 9755).", "RPBE single point, with a search for lower electronic states, 2 runs (70 atoms): 271 to 450 s each on 16 vCPUs (AMD EPYC 9755, Intel Xeon).", "rev-vdW-DF2 single points on 3 structures in the DFT code, with a search for lower electronic states, 2 runs (70 atoms): 654 to 1,583 s each on 16 vCPUs (AMD EPYC, AMD EPYC 9755).", "RPBE single points on 3 structures in the DFT code, with a search for lower electronic states, 2 runs (70 atoms): 1,448 to 1,739 s each on 16 vCPUs (AMD EPYC 9755, Intel Xeon).", "r²SCAN+rVV10 force constants by finite differences in the DFT code, 6 runs (67 to 70 atoms): 2,651 to 6,497 s each on 16 vCPUs (AMD EPYC, AMD EPYC 9755, Intel Xeon).", "r²SCAN+rVV10 force constants by finite differences in the DFT code (3 atoms): 724 s on 8 vCPUs (Intel Xeon).", "relaxations with a learned potential, and not DFT (70 atoms): 1 s on one shared H100.", "r²SCAN+rVV10 rough relaxation of a proposed minimum in the DFT code, with the learned potential PET-MAD choosing the steps, 5 runs (70 atoms): 144 to 188 s each on 16 vCPUs (AMD EPYC 9755, Intel Xeon 6975P-C).", "r²SCAN+rVV10 rough relaxation of a proposed saddle across its mode in the DFT code, with the learned potential PET-MAD choosing the steps, 6 runs (70 atoms): 127 to 165 s each on 16 vCPUs (Intel Xeon 6975P-C)."]}